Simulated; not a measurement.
{"formula": "SrTi4O8", "space_group": "C2/m", "property": "a calculation that gave no result", "of": {"calculation": "a slab", "settings": {"faces": 3, "most_electrons": 3000, "hybrid_electrons": 1200, "states": true, "thickness": 12, "hybrid": true}, "face": "(0 0 1)", "cut": "1 of 2"}, "method": {"name": "a slab, for the crystal as relaxed in r²SCAN+U (U = 1.4 eV on Ti)", "program": "dft"}, "notes": ["The remaining notes are on the crystal's structure and ground state.", "r²SCAN+U can choose the wrong magnetic order, or give one to a crystal that really has none.", "A U can give moments to a compound with one d electron that really has none, as it does the metal SrVO₃, and VO₂, whose ions really pair.", "With a U, an order of the d orbitals can distort a crystal far more than it really does."], "caution": "Some of these results are doubtful; see the notes after them.", "structure": {"cell": {"a": 10.42, "b": 5.98, "c": 6.841, "beta": 119.35}, "sites": [["Sr", "2a", 0, 0, 0], ["Ti", "2c", 0, 0, 0.5], ["Ti", "2d", 0, 0.5, 0.5], ["Ti", "4f", 0.25, 0.25, 0.5], ["O", "4i", 0.2201, 0, 0.6626], ["O", "4i", 0.2681, 0, 0.3236], ["O", "8j", 0.0346, 0.2509, 0.3248]], "relaxed_in": "r²SCAN+U (U = 1.4 eV on Ti)", "starting_structure": "a calculated one from the Alexandria database"}, "ground_state": {"method": "r²SCAN+U", "program": "dft", "energy_above_hull_meV_per_atom": 89, "magnetic_order": "antiferromagnetic", "kind_of_order_is_decided_in_this_method": false}, "notes_on_the_results": {"notes": ["Those differ slightly, which adds to the error of any difference between the runs, and can by itself fail a check.", "The slab of (0 0 1) gave no values. A run needed more time or memory than it was given.", "The remaining notes are on the crystal's structure and ground state.", "The crystal's relaxation began in space group R-3m with 13 atoms in the primitive cell, and didn't keep that symmetry.", "The magnetic order is undecided, since the states that were compared may fill their orbitals differently.", "Against the structure on which the magnetic orders were first compared, the lowest one's relaxation strains the crystal by up to 1.6% and shifts atoms by up to 0.10 Å."]}, "run_times": {"this_calculation": ["The learned potential PET-OMat, first guess at the structure, which DFT may not use (26 atoms): 11 s on 4 vCPUs (AMD EPYC).", "The learned potential PET-OMat, screening and relaxations of candidate slabs, 4 runs: from 72 s (at most 96 atoms, 1 face) to 4.8 min (at most 200 atoms, 5 faces) on 16 vCPUs (AMD EPYC), summing to 12 min.", "r²SCAN+U single point, 12 runs (spin-polarised): from 32 s (52 atoms, 6 k-points, cell with vacuum) to 27 min (78 atoms, 15 k-points, cell with vacuum) on 16 vCPUs, summing to 58 min.", "r²SCAN+U single point (130 atoms, 40 k-points, spin-polarised, cell with vacuum): 36 min on 32 vCPUs (Intel Xeon).", "r²SCAN+U single point, with its SCF unconverged, 3 runs (spin-polarised, cell with vacuum): from 82 min (78 atoms, 60 k-points) to 2.1 h (130 atoms, 15 k-points) on 32 vCPUs, summing to 5.0 h.", "r²SCAN+U single point, out of memory, 2 runs (spin-polarised, cell with vacuum): 20 s (130 atoms, 15 k-points) and 24 s (78 atoms, 60 k-points) on 32 vCPUs (Intel Xeon).", "r²SCAN+U relaxation in a fixed cell, 7 runs (spin-polarised): from 1.8 min (26 atoms, 105 k-points, 9 steps) to 34 min (78 atoms, 8 k-points, cell with vacuum, 16 steps) on 16 vCPUs, summing to 88 min.", "r²SCAN+U single point with band energies, 3 runs (spin-polarised): from 42 s (26 atoms, 75 k-points, bands at 1 k-point) to 15 min (78 atoms, 25 k-points, bands at 29 k-points, cell with vacuum) on 16 vCPUs (Intel Xeon), summing to 21 min.", "r²SCAN+U single point with band energies (26 atoms, 18 k-points, bands at 1 k-point, spin-polarised): 42 s on 4 vCPUs (Intel Xeon).", "HSE06 single point with band energies (26 atoms, 18 k-points, bands at 6 k-points, spin-polarised): 2.3 min on 16 vCPUs (Intel Xeon).", "HSE06 single point (52 atoms, 6 k-points, spin-polarised, cell with vacuum): 1.9 h on 16 vCPUs (AMD EPYC).", "r²SCAN+U single point (130 atoms, 15 k-points, spin-polarised, cell with vacuum): 2.9 h on 32 vCPUs (Intel Xeon).", "r²SCAN+U relaxation in a fixed cell (52 atoms, 16 k-points, spin-polarised, cell with vacuum, 11 steps): 1.9 h on 16 vCPUs (Intel Xeon).", "Together these used 382 vCPU-hours."]}}